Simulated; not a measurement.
{"material": "amorphous Ni₅₀W₃₃B₁₇", "nominal_atomic_percent": {"B": 17.0, "Ni": 50.0, "W": 33.0}, "how_its_cells_were_made": "The learned potential PET-MAD-S 1.6 cooled 6 melts of about 100 atoms (starting temperature 4000 to 4400 K) at 110 to 120 K/ps, with its pressure corrected to DFT's, to 45% of their starting temperature, and then to 300 K in a few ps. VASP, in r²SCAN at one k-point, without spin, then relaxed each glass's atoms and volume at 0 K. So fast a quench leaves more disorder than a real glass has, and the composition may really crystallise or unmix.", "cells": 6, "density": {"method": "The volume that VASP's r²SCAN gave after the learned potential's quench.", "known_error": "Against 31 measured amorphous metals it was 3% high on average, and its root-mean-square error in a change was 9%.", "g_per_cm3": 13.2}, "resistivity": {"method": "Calculated by the Kubo–Greenwood formula, in r²SCAN without spin, by our plane-wave PAW DFT code, at 500 eV on a shifted 3×3×3 mesh. The formula's delta function is broadened to a half-width of 0.1 eV at 1/e of its height. The cells' conductivities are averaged over the axes and then over the cells. The structure is VASP's relaxed one, with no thermal motion, so the temperature enters only by the Fermi function. Spin–orbit coupling, localisation beyond the cell, and a real sample's impurities, voids and surfaces are left out.", "known_error": "It narrowly missed our bar on 93 measured amorphous metals with under 40% of Mn, Fe and Co. It was about 10% low on average, and the root-mean-square error of the logarithm was 26% (32% among films), against 53% for one constant. By a split made afterwards, the 71 that are based on transition metals give 21% against 28%, with 83% of clearly different pairs in the right order, where our bar is 85%. All ten that measure over 300 µΩ cm came out at 0.4 to 0.7 of that. Only one of the 93 held nitrogen, and none was a boride or phosphide of an early transition metal.", "numerical_tests": "In tests on other cells, a 4×4×4 mesh moved seven resistivities by −2 to +7%. In PBEsol, 200 atoms moved three glasses' by about 1%, and raised a better conductor's by 19%. Our own sum on VASP's matrix elements agreed within 3% in three cells, in r²SCAN and PBEsol.", "cautions": ["Some of these results are doubtful; see the notes after them."], "at_300_k_microohm_cm": 155.0, "its_standard_error_over_the_cells": 2.0, "by_cell_microohm_cm": {"1": 148.0, "2": 157.0, "3": 156.0, "4": 152.0, "5": 155.0, "6": 162.0}, "at_other_broadenings_microohm_cm": {"0.05 eV": 158.0, "0.2 eV": 151.0, "0.4 eV": 145.0}, "notes_on_the_results": {"cautions": ["In cells 2 and 6, the program found no broadening at which the conductivity is level at 300 K.", "Among the checked alloys that were calculated at 100 to 200 µΩ cm, one constant did as well as this method (22%), so a small difference from another such alloy may not be real."]}}, "thermal_conductivity": {"method": "The electrons' part is from the same Kubo–Greenwood sums, in r²SCAN without spin, by our plane-wave PAW DFT code. The vibrations' part is by the harmonic theory of Allen and Feldman, in r²SCAN without spin, by our plane-wave PAW DFT code. That relaxed the atoms of cells 1 and 2 again, and found the force constants by perturbation theory, at 500 eV and Γ with the levels smeared by 0.2 eV. They were interpolated to 4×4×4 wavevectors, and the theory's delta function was given a standard deviation of 0.61 to 0.66 meV. The structure is frozen at every temperature. Anharmonicity and the long free paths of sound waves are left out.", "known_error": "It failed our check on 17 totals from laboratories, with a root-mean-square error of the logarithm of 44%, against 42% for a guess from one resistivity for all. Without one paper's three Fe–Sn films, whose values are indirect, those are 27 and 39%. By a split made afterwards, the seven non-magnetic ones, all bulk glasses of Zr or Pd, give 9 and 15%, but are too few to judge by. The electrons' part has the resistivity's error. In five non-magnetic glasses the vibrations' part was 0.4 to 0.8 of what the measured total leaves after the Wiedemann–Franz law. Only room temperature was compared.", "total_at_300_k_w_per_m_k": 5.29, "electrons_part_at_300_k_w_per_m_k": 4.71, "their_lorenz_number_v2_per_k2": 2.43e-08, "vibrations_part_at_300_k_w_per_m_k": 0.58, "total_by_temperature_w_per_m_k": {"100 K": 2.03, "150 K": 2.88, "200 K": 3.69, "250 K": 4.49, "300 K": 5.29, "400 K": 6.91, "500 K": 8.56, "600 K": 10.2}}, "thermopower": {"method": "The same Kubo–Greenwood sums, in r²SCAN without spin, by our plane-wave PAW DFT code.", "known_error": "It isn't converged in the mesh or the broadening, and halving or doubling that flipped its sign in about a third of 270 alloys. In three papers' nine glasses, eight of them based on Ca or Ga, its sign was right, and its root-mean-square error was 4 µV/K, against 6 for guessing zero. It didn't follow their changes with composition.", "at_300_k_microvolt_per_k": 2.2, "its_standard_error_over_the_cells": 1.0, "at_other_broadenings_microvolt_per_k": {"0.05 eV": 1.7, "0.2 eV": 1.6}}, "density_of_states": {"method": "Our sums over the same levels, in r²SCAN without spin, by our plane-wave PAW DFT code, each broadened by exp(−x²/s²) with s = 0.15 eV, and counting both spins.", "known_error": "It wasn't checked against measurements. A measured Sommerfeld coefficient is larger than the bare one, by the electrons' coupling to vibrations and spins.", "at_the_fermi_level_per_ev_and_atom": 0.67, "bare_sommerfeld_coefficient_mj_per_k2_and_mole_of_atoms": 1.6, "by_depth_below_the_fermi_level_per_ev_and_atom": {"0.5 eV": 0.98, "1 eV": 1.28, "1.5 eV": 1.48, "2 eV": 1.46, "2.5 eV": 1.5, "3 eV": 1.56, "3.5 eV": 1.44, "4 eV": 1.14, "4.5 eV": 0.82, "5 eV": 0.63, "5.5 eV": 0.49, "6 eV": 0.4, "6.5 eV": 0.32, "7 eV": 0.24, "7.5 eV": 0.16, "8 eV": 0.08}}, "thermodynamics": {"method": "Our harmonic sums over the modes of cells 1 and 2, in r²SCAN without spin, by our plane-wave PAW DFT code, at constant volume and with no part for electrons or spins.", "known_error": "They weren't checked against measurements. They leave out anharmonicity, expansion, the glass transition and the configurational entropy.", "heat_capacity_j_per_g_k": {"100 K": 0.14, "150 K": 0.185, "200 K": 0.211, "250 K": 0.228, "300 K": 0.238, "400 K": 0.251, "500 K": 0.258, "600 K": 0.262}, "vibrational_entropy_at_300_k_j_per_k_and_mole_of_atoms": 28.7, "zero_point_energy_mev_per_atom": 43.7}, "run_times": ["r²SCAN ground state and Kubo–Greenwood sums in our DFT code, 6 runs (96 to 104 atoms): 153 to 213 s each on 16 vCPUs (AMD EPYC).", "r²SCAN relaxation, perturbation theory and Allen–Feldman sums in our DFT code, 2 runs (96 to 104 atoms): 546 to 806 s each on 16 vCPUs (AMD EPYC)."]}